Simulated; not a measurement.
{"formula": "Rb3Na(SeO3)2", "space_group": "P-3m1", "property": "refractive index and optical absorption", "method": {"name": "r²SCAN by independent particles, moved to HSE06's gap, without excitons, local fields, phonons or spin–orbit coupling", "program": "dft", "known_error": "In our tests on 54 crystals with direct gaps over 1.2 eV, it missed the refractive index measured below the gap by 3% on average, while Abbe numbers were about a quarter too high, and absorption near the edge was often only half the measured."}, "notes": ["Local fields, which are strong in a molecule or a molecular ion, would lower the index most along its bonds, and can halve the birefringence.", "The remaining notes are on the crystal's structure and ground state.", "The gap in r²SCAN is typically 20 to 30% too narrow, by our tests."], "structure": {"cell": {"a": 6.049, "c": 7.323}, "sites": [["Rb", "1a", 0, 0, 0], ["Rb", "2d", "1/3", "2/3", 0.3466], ["Na", "1b", 0, 0, 0.5], ["Se", "2d", "1/3", "2/3", 0.8045], ["O", "6i", 0.1864, 0.8136, 0.7074]], "relaxed_in": "r²SCAN", "starting_structure": "a calculated one from the Alexandria database"}, "values": {"refractive_index_at_long_wavelengths": 1.66, "electronic_permittivity": 2.74, "refractive_index_at_589_nm": 1.68, "refractive_index_at_589_nm_by_polarisation": {"across c": 1.71, "along c": 1.61}, "birefringence_at_long_wavelengths": 0.097, "birefringence_at_589_nm": 0.104, "abbe_number": 41, "onset_of_direct_absorption_at_1_per_μm_eV": 5.68, "onset_above_band_gap_eV": 0.18, "onset_of_direct_absorption_at_10_per_μm_eV": 5.76, "direct_absorption_at_589_nm_per_μm": 0, "efficiency_of_an_ideal_solar_cell_0.5_μm_thick_by_direct_absorption_percent": 0.0}, "ground_state": {"method": "r²SCAN", "program": "dft", "energy_above_hull_meV_per_atom": 0, "magnetic_order": "none"}, "notes_on_the_results": {"notes": ["Every transition is moved up by 0.96 eV, which makes the least direct gap 5.68 eV, as in HSE06. The band gap in HSE06 is 5.49 eV, and without phonons nothing is absorbed between the two.", "The transition across r²SCAN's least direct gap, at A, is forbidden or nearly so: its Kane energy 2|p|²/m is under 0.01 eV. The first transition at that point whose mean Kane energy is 1 eV or more lies 1.07 eV higher. But absorption is strong just above that gap, so the transition across the least direct gap doesn't describe the edge.", "The polarisations' onsets lie close together: their spread, from where one reaches 1 per μm to where all do, is 0.01 eV.", "Up to 13 eV, the mean ε₂, smoothed by 0.1 eV, has peaks of 2.2 at 6.3 eV, 2.4 at 7.8 eV, 3.7 at 10.5 eV and 2.6 at 12.3 eV.", "The onsets share the error of HSE06's gap. In our tests on crystals other than halides to which it gave 4 to 6 eV, HSE06 missed 14 measured band gaps by 0.4 eV on average, nearly always too narrow, and 28 edges of absorption by as much, either way."]}, "run_times": {"this_property": ["HSE06 single point with band energies (12 atoms, 18 k-points, bands at 2 k-points): 12 s on 16 vCPUs (AMD EPYC).", "r²SCAN single point with independent-particle optics (12 atoms, 100 k-points, 98 bands, k·p interpolation between the k-points): 31 s on 4 vCPUs (AMD EPYC).", "r²SCAN single point with independent-particle optics (12 atoms, 100 k-points, 1 k-point for the optics, 28 empty bands): 10 s on 4 vCPUs (AMD EPYC).", "Together these used 5.9 vCPU-minutes."]}}